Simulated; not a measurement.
{"formula": "V3CoNi2", "space_group": "P4/mmm", "property": "orbital make-up of the electronic states", "method": {"name": "r²SCAN, with Löwdin's projections of the states", "program": "our DFT code", "known_error": "In our tests on 61 crystals, our DFT code and VASP agreed within 0.05 eV on a centre and 1 point on a share nine times in ten, but another choice of orbitals often changes a share by 10 to 60% of itself, and typically moves a centre by 0.1 eV, or by 0.3 for an early metal's d and 0.7 for a metal's p."}, "notes": ["Our DFT code projects the states on free atoms' orbitals, made orthogonal by Löwdin's method, and our own script averages over energy, so counts and shares are approximate.", "A shell's centre is the mean energy of the middle 80% of its filled states, over all its element's atoms, and its marks are the means around their 10% and 90% points. Its count includes its share of the bonds, so a formally empty shell has one too.", "Energies are from the Fermi level, and states are counted down to −12 eV, or −17 for V 3d. A shell may have gaps between its marks, so its centre is a mean and needn't be a level. Weight in a distant band can pull a mark far out, and the centre too.", "Densities of states are of both spins, and are converged to about 5%, except beside narrow peaks and in dips. Those at the Fermi level are averaged over about 0.1 eV, so beside a steep edge they take in its tail.", "The rest of the states lies in shells that aren't named, such as most elements' outer s, or in no orbital, as between the atoms. Most metals' empty p shells aren't projected on, so their neighbours' counts and shares take in part of that weight.", "The remaining notes are on the crystal's structure and ground state.", "r²SCAN puts the magnetic metals Cr, Fe and Co too low in energy beside many of their compounds, so one that has been made can seem unstable, most of all where that element is among its competing phases.", "r²SCAN can give a metal moments that are too large, or that the real one lacks, and can choose the wrong order."], "values": {"filled_shells": {"V 3d": {"electrons_per_atom": 4.0, "centre_eV": -1.95, "lower_mark_eV": -4.2, "upper_mark_eV": -0.3}, "Co 3d": {"electrons_per_atom": 7.8, "centre_eV": -2.26, "lower_mark_eV": -3.9, "upper_mark_eV": -0.7}, "Ni 3d": {"electrons_per_atom": 8.8, "centre_eV": -2.47, "lower_mark_eV": -3.9, "upper_mark_eV": -1.1}}, "states_at_the_fermi_level_per_eV_per_atom": 0.95, "mean_states_per_eV_per_atom_in_ranges_from_the_fermi_level": {"−1.5 to 0 eV": 1.34, "−0.3 to 0 eV": 0.98, "0 to 0.3 eV": 0.9, "0 to 1.5 eV": 0.97}, "shares_at_the_fermi_level_percent": {"V 3d": 63, "Ni 3d": 18, "Co 3d": 11, "the rest": 8}, "states_at_the_fermi_level_per_eV_per_atom_of_its_element": {"V 3d": 1.19, "Co 3d": 0.63, "Ni 3d": 0.51}}, "structure": {"cell": {"a": 2.527, "c": 10.897}, "sites": [["V", "1a", 0, 0, 0], ["V", "2g", 0, 0, 0.3388], ["Co", "1d", 0.5, 0.5, 0.5], ["Ni", "2h", 0.5, 0.5, 0.168]], "relaxed_in": "r²SCAN", "starting_structure": "a calculated one from the Alexandria database"}, "ground_state": {"method": "r²SCAN", "program": "our DFT code", "energy_above_hull_meV_per_atom": 59, "magnetic_order": "antiferromagnetic"}, "notes_on_the_results": {"notes": ["Within 1.5 eV of the Fermi level the density of states, per eV and atom and averaged over about 0.1 eV, is highest (1.75) at −1.20 eV. Within 1.5 eV of the Fermi level it is lowest (0.70) at +0.45 eV."]}, "run_times": {"this_property": ["Our DFT code, r²SCAN single point with density of states (12 atoms, 10×10×10 k-mesh, 19×19×19 k-mesh for the density of states, spin-polarised): 4.0 min on 16 vCPUs (Intel Xeon)."]}}